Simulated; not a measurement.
{"material": "amorphous In₅₇Ga₂₄Sn₁₉ oxide", "nominal_atomic_percent": {"Ga": 9.25, "In": 21.97, "O": 61.46, "Sn": 7.32}, "how_its_cells_were_made": "The learned potential PET-MAD-S 1.6 cooled 6 melts of about 98 atoms (starting temperature 3400 to 4400 K) at 75 to 240 K/ps, with its pressure corrected to DFT's, to 45% of their starting temperature, and then to 300 K in a few ps. VASP, in r²SCAN+rVV10 without spin, then relaxed each glass's atoms and volume at 0 K. Springs kept the hot anions from pairing. So fast a quench leaves more disorder than a real glass has, and the composition may really crystallise or unmix.", "cell": "Number 5 of 6. One cell's values scatter about the glass's.", "atoms_in_the_cell": {"Ga": 9, "In": 21, "O": 61, "Sn": 8}, "structure": {"method": "A learned potential's quench, last relaxed in r²SCAN+rVV10 by our DFT code.", "cubic_cell_side_angstrom": 10.869, "positions_angstrom": {"Ga": [[6.06, 3.04, 4.19], [0.15, 7.4, 0.23], [6.42, 7.59, 2.36], [1.73, 5.23, 2.15], [4.6, 5.95, 9.7], [8.68, 9.33, 8.98], [1.26, 0.85, 5.0], [2.57, 2.65, 0.41], [8.14, 1.43, 0.16]], "In": [[7.44, 1.22, 8.07], [7.44, 4.53, 7.23], [0.38, 5.29, 5.39], [10.46, 9.7, 6.54], [9.38, 5.72, 2.74], [2.92, 8.36, 1.23], [10.01, 6.45, 8.26], [5.1, 4.43, 1.62], [0.02, 2.42, 2.6], [0.39, 10.8, 0.27], [7.19, 10.37, 4.57], [5.35, 8.98, 10.17], [2.63, 7.59, 7.49], [4.74, 0.99, 6.32], [9.95, 4.04, 10.61], [1.9, 4.47, 8.2], [5.85, 8.29, 7.33], [5.31, 6.47, 4.79], [3.65, 9.31, 4.32], [2.39, 10.73, 8.03], [2.99, 3.63, 4.58]], "O": [[7.59, 6.52, 3.7], [4.06, 7.32, 10.78], [9.84, 7.88, 1.76], [2.95, 3.25, 9.57], [6.57, 0.15, 6.51], [5.07, 10.81, 3.7], [8.77, 5.41, 0.81], [4.74, 7.73, 3.13], [5.33, 4.36, 10.34], [5.75, 2.61, 2.4], [0.85, 9.87, 4.91], [3.51, 5.83, 8.26], [4.47, 9.9, 0.93], [1.46, 6.87, 1.52], [7.41, 1.55, 4.22], [9.29, 10.81, 7.92], [7.35, 3.95, 5.15], [9.27, 2.48, 1.16], [9.12, 10.46, 10.58], [6.62, 8.51, 5.43], [3.92, 7.77, 5.81], [10.42, 6.98, 4.23], [0.98, 0.75, 9.35], [6.52, 6.3, 6.51], [4.19, 1.73, 0.44], [10.3, 1.37, 4.35], [9.08, 8.18, 7.31], [1.21, 1.67, 1.05], [1.97, 5.33, 3.96], [6.87, 9.54, 8.79], [7.36, 9.09, 2.94], [6.5, 1.35, 10.01], [0.18, 4.37, 1.68], [3.05, 10.79, 5.8], [8.96, 2.55, 6.95], [7.09, 8.31, 0.55], [6.11, 6.95, 9.19], [4.09, 9.0, 8.35], [6.27, 6.08, 1.26], [9.24, 5.67, 6.34], [8.37, 5.2, 9.05], [9.24, 7.78, 9.91], [0.29, 5.93, 9.97], [2.09, 9.14, 2.93], [7.26, 0.36, 1.44], [0.15, 3.58, 8.82], [4.89, 4.71, 3.78], [9.18, 9.23, 4.82], [10.25, 10.4, 2.19], [3.03, 4.1, 1.51], [1.21, 8.94, 10.85], [1.93, 2.02, 3.76], [8.93, 2.15, 9.48], [1.2, 9.05, 7.76], [0.98, 6.26, 7.19], [9.98, 4.08, 4.05], [0.75, 0.91, 6.78], [4.64, 2.68, 5.3], [6.12, 2.96, 7.84], [1.68, 3.77, 6.24], [4.07, 1.07, 8.29]], "Sn": [[5.3, 0.68, 1.81], [10.48, 1.75, 8.22], [8.38, 7.36, 5.43], [8.51, 9.55, 1.42], [4.91, 2.52, 9.47], [7.59, 6.47, 10.51], [0.05, 8.85, 3.38], [8.89, 2.64, 4.97]]}}, "density": {"method": "The volume that VASP's r²SCAN+rVV10 gave after the learned potential's quench.", "known_error": "It was 4% from the measured density (root mean square) in 45 oxide glasses and dense films.", "g_per_cm3": 6.42}, "thermal_conductivity": {"method": "Calculated by the harmonic theory of Allen and Feldman, in r²SCAN+rVV10 without spin, by our plane-wave PAW DFT code. That relaxed the cell's atoms again at its volume, to 0.003 eV/Å, and found its force constants by perturbation theory, at 500 eV and Γ. They were interpolated to 4×4×4 wavevectors, with the long-ranged forces of the Born charges. A mode's diffusivity sums its couplings to the others by the heat flux, and we gave that sum's delta function a Gaussian's standard deviation of 1 meV, which is four spacings of the lower half of the modes. The modes have Bose–Einstein statistics, and the structure is frozen at every temperature. Anharmonicity, the long free paths of sound waves, any electrons' heat and a film's interfaces are left out.", "known_error": "It usually reads low, and it failed its check on films. For about 55 bulk oxide glasses at room temperature, it gave a median 0.8 of the measured value, and 0.65 to 1.1 for eight in ten. About a quarter of those were measured as diffusivities, which we multiplied by our own heat capacities. For 19 oxide and nitride films the median was 0.8 too, but that range was 0.5 to 1.6, and it predicted the changes between one laboratory's films no better than assuming none. In–Zn and In–Ga–Zn oxides read 0.45 to 0.75, and no oxide of Hf or Zr could be checked. Other temperatures are nearly unchecked, and the cold values can be much lower still, as Si₃N₄'s was at 100 K.", "at_300_k_w_per_m_k": 0.784, "along_x_y_and_z_at_300_k_w_per_m_k": [0.757, 0.739, 0.854], "by_temperature_w_per_m_k": {"100 K": 0.434, "150 K": 0.575, "200 K": 0.671, "250 K": 0.738, "300 K": 0.784, "400 K": 0.84, "500 K": 0.87, "600 K": 0.888}}, "dielectric_response": {"method": "Perturbation theory in r²SCAN+rVV10 by our DFT code, on a shifted 2×2×2 mesh, with the ions' part from the harmonic modes at Γ. One soft mode can dominate that part in a cell.", "known_error": "These weren't themselves checked against measurements. In 356 oxide cells both constants were a median 2% above those of a method in VASP, whose static constant erred by about 25% against measured oxides. That one was 1.6 to 1.8 times too high for five of nine films with much La or Zr, and only 0.4 to 0.6 of the four highest measured constants, those of Nb₂O₅, SrTa₂O₆, LaLuO₃ and a bismuth borate.", "electronic_dielectric_constant": 4.2, "static_dielectric_constant": 14.2, "mean_born_charges_e": {"Ga": 2.96, "In": 3.27, "O": -2.09, "Sn": 4.04}}, "notes_on_the_results": {"remarks": ["1 of the 6 melts showed Bragg peaks at first, and ended amorphous only when cooled again, faster."]}, "run_times": ["r²SCAN+rVV10 relaxation, perturbation theory with a field and Allen–Feldman sums in our DFT code (99 atoms): 637 s on 16 vCPUs (AMD EPYC)."]}